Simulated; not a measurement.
{"formula": "V12Sn3P", "space_group": "Pmmm", "property": "electric field gradients and quadrupole couplings", "method": {"name": "r²SCAN", "program": "dft", "known_error": "In our tests on 74 crystals, none a known magnet or with a U, 83 quadrupole couplings lay typically 10% from the measured ones, but small ones can be far off, and in four salts with nearly degenerate d orbitals Fe's Mössbauer splittings were mostly 1.6 to 3 times too large."}, "notes": ["The gradients are for atoms at rest. Vzz is the tensor's principal value of largest size. A coupling is the size of eQVzz/h, for the isotope's tabulated quadrupole moment Q (Stone, IAEA, INDC(NDS)-0833, 2021). A site's number counts its element's sites in the structure's order.", "Spin–orbit coupling is left out, which can move the gradients at and beside Sn. In our tests it moved some heavy elements' by next to nothing, and Bi's in Bi₂Se₃ by over half.", "The gradients are those of the magnetic state, whose order, uneven filling of the orbitals or slight distortion can give a site a gradient or an asymmetry that the structure's symmetry forbids. Where it makes a site's atoms differ, the largest is given. An NQR line leaves out the hyperfine field of that order, which would split it.", "The remaining notes are on the crystal's structure and ground state.", "r²SCAN can give a metal moments that are too large, or that the real one lacks, and can choose the wrong order."], "caution": "Some of these results are doubtful; see the notes after them.", "values": {"sites": {"V1": {"Vzz_1e21_V_per_m2": 1.6, "asymmetry": 0.3, "Vzz_axis": "at 82° to its shortest bond (to V)", "isotope": "51V", "quadrupole_coupling_size_MHz": 2.01, "highest_NQR_line_MHz": 0.426}, "V2": {"Vzz_1e21_V_per_m2": 1.95, "asymmetry": 0.6, "Vzz_axis": "along a", "isotope": "51V", "quadrupole_coupling_size_MHz": 2.45, "highest_NQR_line_MHz": 0.505}, "V3": {"Vzz_1e21_V_per_m2": -1.98, "asymmetry": 0.08, "Vzz_axis": "along c (towards a neighbouring V)", "isotope": "51V", "quadrupole_coupling_size_MHz": 2.48, "highest_NQR_line_MHz": 0.532}, "V4": {"Vzz_1e21_V_per_m2": 0.75, "asymmetry": 0.89, "Vzz_axis": "at 80° to its shortest bond (to V)", "isotope": "51V", "quadrupole_coupling_size_MHz": 0.949, "highest_NQR_line_MHz": 0.186}, "V5": {"Vzz_1e21_V_per_m2": 1.58, "asymmetry": 0.95, "Vzz_axis": "at 78° to its shortest bond (to V)", "isotope": "51V", "quadrupole_coupling_size_MHz": 1.99, "highest_NQR_line_MHz": 0.385}, "Sn1": {"Vzz_1e21_V_per_m2": 7.55, "asymmetry": 0.32}, "Sn2": {"Vzz_1e21_V_per_m2": 1.34, "asymmetry": 0.46}, "P": {"Vzz_1e21_V_per_m2": -2.37, "asymmetry": 0.35}}}, "structure": {"cell": {"a": 4.865, "b": 4.875, "c": 9.814}, "sites": [["V", "2m", 0, 0.2465, 0], ["V", "2n", 0, 0.2664, 0.5], ["V", "2s", 0.5, 0, 0.1259], ["V", "2s", 0.5, 0, 0.3844], ["V", "4x", 0.2621, 0.5, 0.2688], ["Sn", "1f", 0.5, 0.5, 0], ["Sn", "2q", 0, 0, 0.2535], ["P", "1h", 0.5, 0.5, 0.5]], "relaxed_in": "r²SCAN", "starting_structure": "a calculated one, made by putting other elements into a structure from the Materials Project or the Crystallography Open Database and relaxing it with the learned potential PET-OMat"}, "ground_state": {"method": "r²SCAN", "program": "dft", "energy_above_hull_meV_per_atom": 61, "magnetic_order": "antiferromagnetic"}, "notes_on_the_results": {"notes": ["By Löwdin's projections, V1's d orbitals hold 4.03 electrons, and dxy + dx²−y² − (dxz + dyz)/2 − dz² is +0.12, with z along the axis of Vzz; V2's d orbitals hold 4.06 electrons, and dxy + dx²−y² − (dxz + dyz)/2 − dz² is +0.12, with z along the axis of Vzz; V3's d orbitals hold 4.01 electrons, and dxy + dx²−y² − (dxz + dyz)/2 − dz² is −0.15, with z along the axis of Vzz. These counts move charge from anions to cations, so they compare only between sites with like neighbours, and to about 0.03 electron. A positive imbalance makes Vzz more positive, but uneven p orbitals, which aren't counted, often outweigh it.", "At Sn1, Sn2 and P, a coarser mesh of k-points may change the gradient by up to a quarter, or by 0.04 × 10²¹ V/m² where it is small.", "Where the asymmetry is near 1, Vzz's sign and axis say little.", "The remaining notes are on the crystal's structure and ground state.", "In its magnetic order, a distortion strains the crystal by up to 0.7% and shifts atoms by up to 0.07 Å, which is averaged out in the structure that is given."]}, "run_times": {"this_property": ["r²SCAN single point with electric field gradients, 2 runs (16 atoms, spin-polarised): 5.3 min (384 k-points) and 12 min (800 k-points) on 16 vCPUs (AMD EPYC).", "r²SCAN single point (16 atoms, 392 k-points, spin-polarised): 6.5 min on 16 vCPUs (AMD EPYC).", "Together these used 6.3 vCPU-hours."]}}